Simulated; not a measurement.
{"formula": "La2MgPdO6", "space_group": "R-3", "property": "spin–orbit splittings at the band edges", "method": {"name": "r²SCAN with spin–orbit coupling", "program": "dft", "known_error": "In our tests on 11 semiconductors with no atom heavier than tellurium, r²SCAN's split-off energies were typically 5% under the measured ones (in Carrier and Wei, arXiv:cond-mat/0403409), while its gaps are usually too narrow, and its spin splittings have had only one test against measurement (Sakano et al., arXiv:1205.3005)."}, "notes": ["The bands, and so the gap, were made self-consistent with spin–orbit coupling, with no atom moved.", "The crystal has an inversion, which with time reversal keeps every level twofold, so no band's spins are split.", "Coordinates of k are in the reciprocal axes of the conventional cell.", "The remaining notes are on the crystal's structure and ground state.", "In our tests on compounds of Rh, Ir, Pd, Pt or Au with oxygen or a halogen, the gap in r²SCAN was typically 30 to 50% narrower than HSE06's, which may itself be too wide."], "values": {"r²SCAN_gap_without_the_coupling_eV": 2.17, "r²SCAN_gap_with_the_coupling_eV": 2.17, "valence_top_at": "zone-boundary point k = (0, 0.5, 1)", "conduction_bottom_at": "zone-boundary point k = (0, 0.5, 1)", "valence_spin_splitting_meV": 0, "valence_spin_splitting_coefficient_α_eV_Å": 0, "conduction_spin_splitting_meV": 0, "conduction_spin_splitting_coefficient_α_eV_Å": 0}, "structure": {"cell": {"a": 5.637, "c": 13.355}, "sites": [["La", "6c", 0, 0, 0.251], ["Mg", "3a", 0, 0, 0], ["Pd", "3b", 0, 0, 0.5], ["O", "18f", 0.0054, 0.4289, 0.2499]], "relaxed_in": "r²SCAN", "starting_structure": "a calculated one from the Open Quantum Materials Database"}, "ground_state": {"method": "r²SCAN", "program": "dft", "energy_above_hull_meV_per_atom": 7, "magnetic_order": "none"}, "notes_on_the_results": {"notes": ["Without the coupling, neither edge is a threefold level that lies clear of the other bands, so no split-off energy is given.", "The remaining notes are on the crystal's structure and ground state.", "The crystal lies 7 meV per atom above another structure of this formula, one from Alexandria in space group P2_1/c."]}, "run_times": {"this_property": ["r²SCAN+SOC single point with band energies (10 atoms, 4×4×4 k-mesh, with a search for the band edges over many further k-points): 7 s on 16 vCPUs (AMD EPYC)."]}}